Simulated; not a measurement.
{"formula": "SrMg5Ni2", "space_group": "Immm", "property": "Bader charges", "method": {"name": "r²SCAN, with Bader's analysis of the density", "program": "our DFT code", "known_error": "In our tests on over 100 crystals, our DFT code's and VASP's mean charges of an element differed by 0.01 e in the median, and by about 0.3 e at most, in perchlorates, where our DFT code's match a calculation with all the electrons."}, "notes": ["A Bader charge is not an oxidation state: in a salt it's usually smaller, and in an alloy it also counts how the atoms share the space.", "Our own script averages the atoms' charges, and gives any maximum of the density on a bond between two like atoms of a non-metal or metalloid to those atoms.", "Electrons between the atoms, as in an electride, count as an atom's unless the density has a maximum there."], "structure": {"cell": {"a": 4.268, "b": 7.972, "c": 10.19}, "sites": [["Sr", "2a", 0, 0, 0], ["Mg", "2d", 0.5, 0, 0.5], ["Mg", "8l", 0, 0.1843, 0.3322], ["Ni", "4j", 0.5, 0, 0.252]], "relaxed_in": "r²SCAN", "starting_structure": "a calculated one from the Alexandria database"}, "values": {"mean_charges_e": {"Sr": 1.32, "Mg": 1.15, "Ni": -3.53}, "mean_basin_volumes_Å3": {"Sr": 21.9, "Mg": 11.4, "Ni": 47.3}}, "ground_state": {"method": "r²SCAN", "program": "our DFT code", "energy_above_hull_meV_per_atom": 81, "magnetic_order": "none"}, "run_times": {"this_property": ["Our DFT code, r²SCAN single point with Bader charges (8 atoms, 540 k-points): 24 s on 4 vCPUs (AMD EPYC)."]}}